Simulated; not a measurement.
{"formula": "C13H10N4O", "space_group": "P-1", "property": "refractive index and optical absorption", "method": {"name": "r²SCAN+rVV10 by independent particles, moved to HSE06's gap, without excitons, local fields, phonons or spin–orbit coupling", "program": "dft", "known_error": "In our tests on three crystals of molecules or rare-gas atoms the refractive index was 6 to 9% too high, partly because their relaxed cells are denser than the measured ones."}, "notes": ["Local fields, which are strong in a molecule or a molecular ion, would lower the index most along its bonds, and can halve the birefringence, though they hardly changed a carbonate's.", "The onsets rest on HSE06's gap, which is too narrow in such crystals, and leave out excitons, which lower a real edge and so take back much of that error, or reverse it. In our two tests, that gap lay 0.3 and 0.4 eV above the measured edge of absorption.", "Coordinates of k are in the reciprocal axes of the conventional cell.", "The remaining notes are on the crystal's structure and ground state.", "In a crystal of molecules, the gap in r²SCAN+rVV10 was typically 35 to 45% narrower than by G₀W₀ in our tests."], "values": {"refractive_index_at_long_wavelengths": 1.93, "electronic_permittivity": 3.83, "refractive_index_at_589_nm": 2.06, "refractive_index_at_589_nm_by_polarisation": {"at 37° from b": 1.55, "at 32° from c": 1.97, "at 43° from a": 2.66}, "birefringence_at_long_wavelengths": 0.835, "birefringence_at_589_nm": 1.114, "abbe_number": 7.1, "onset_of_direct_absorption_at_1_per_μm_eV": 3.05, "onset_above_band_gap_eV": 0.07, "onset_of_direct_absorption_at_10_per_μm_eV": 3.12, "direct_absorption_at_589_nm_per_μm": 0, "efficiency_of_an_ideal_solar_cell_0.5_μm_thick_by_direct_absorption_percent": 4.0}, "structure": {"cell": {"a": 4.747, "b": 8.028, "c": 14.185, "alpha": 78.48, "beta": 85.68, "gamma": 77.82}, "sites": [["C", "2i", 0.0121, 0.5011, 0.2993], ["C", "2i", 0.024, 0.5987, 0.2046], ["C", "2i", 0.1519, 0.1582, 0.9242], ["C", "2i", 0.2123, 0.449, 0.6373], ["C", "2i", 0.2307, 0.8432, 0.7447], ["C", "2i", 0.2504, 0.2401, 1.0003], ["C", "2i", 0.2593, 0.3663, 0.3032], ["C", "2i", 0.3422, 0.7497, 0.3905], ["C", "2i", 0.3594, 0.706, 0.8119], ["C", "2i", 0.358, 0.8766, 0.652], ["C", "2i", 0.3863, 0.2266, 0.372], ["C", "2i", 0.4239, 0.2094, 0.7695], ["C", "2i", 0.4245, 0.3064, 0.6708], ["H", "2i", 0.0298, 0.9247, 0.7635], ["H", "2i", 0.0744, 0.8515, 0.0649], ["H", "2i", 0.1149, 0.3671, 0.003], ["H", "2i", 0.2232, 0.52, 0.5641], ["H", "2i", 0.2428, 0.1562, 0.0709], ["H", "2i", 0.2821, 0.0294, 0.9233], ["H", "2i", 0.2511, 0.9837, 0.5993], ["H", "2i", 0.2805, 0.2026, 0.4424], ["H", "2i", 0.278, 0.6689, 0.8847], ["H", "2i", 0.4709, 0.2591, 0.9836], ["O", "2i", 0.3796, 0.91, 0.1979], ["N", "2i", 0.1537, 0.7919, 0.4431], ["N", "2i", 0.1806, 0.2586, 0.827], ["N", "2i", 0.2499, 0.5374, 0.1511], ["N", "2i", 0.3918, 0.3956, 0.2128]], "relaxed_in": "r²SCAN+rVV10", "starting_structure": "a measured one from the Crystallography Open Database"}, "ground_state": {"method": "r²SCAN+rVV10", "program": "dft", "energy_above_hull_meV_per_atom": 234, "magnetic_order": "none"}, "notes_on_the_results": {"notes": ["Every transition is moved up by 0.60 eV, which makes the least direct gap 2.99 eV, as in HSE06. That is also its band gap, to within 0.02 eV.", "The transition across r²SCAN+rVV10's least direct gap, at the zone-boundary point k = (0.5, 0.5, 0.5), is forbidden or nearly so: its Kane energy 2|p|²/m is under 0.01 eV. The first transition at that point whose mean Kane energy is 1 eV or more lies 0.09 eV higher.", "Some polarisation reaches 1 per μm at 3.04 eV, and at 3.49 eV all of them do, a spread of 0.45 eV. The first polarisation lies at 35° from a and the last at 45° from c, 88° apart.", "Up to 10 eV, the mean ε₂, smoothed by 0.1 eV, has 7 peaks, of which the lowest in energy and the most prominent are 6.3 at 3.4 eV, 4.2 at 4.8 eV, 2.0 at 7.2 eV and 2.4 at 8.9 eV.", "The mean indices, the absorption, its onsets and the efficiency are from n and k averaged over the three principal polarisations, whose permittivities are the eigenvalues of the complex tensor. The electronic permittivity is the mean of those eigenvalues in the static limit, and so needn't be the mean index squared.", "Sunlight (AM1.5G) offers 2.0 mA/cm² above the band gap of 2.98 eV, of which a film 500 nm thick on a mirror, with no reflection at its front, absorbs 1.6. With only the radiative loss of a perfect absorber with that gap, a film's efficiency would be 4.0%.", "The remaining notes are on the crystal's structure and ground state.", "Its volume ends 7% smaller than in the measured structure from which it began. The calculation leaves out thermal and zero-point expansion."]}, "run_times": {"this_property": ["HSE06 single point with band energies (56 atoms, 24 k-points, bands at 5 k-points): 60 s on 32 vCPUs (Intel Xeon).", "r²SCAN+rVV10 single point with independent-particle optics (56 atoms, 36 k-points, 18-point k-mesh for the optics, 218 bands, k·p interpolation between the k-points): 82 s on 16 vCPUs (Intel Xeon).", "r²SCAN+rVV10 single point with independent-particle optics (56 atoms, 36 k-points, 1 k-point for the optics, 72 empty bands): 23 s on 16 vCPUs (AMD EPYC).", "Together these used 60 vCPU-minutes."]}}